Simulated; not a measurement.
{"formula": "Tb2CuGe4O12", "space_group": "P-1", "property": "band gap and magnetic moments under pressure", "method": {"name": "r²SCAN, from cells of slightly less and more volume with the shape and atoms relaxed, at 0 K", "program": "our DFT code", "known_error": "In our tests of r²SCAN on nine mostly stiff crystals without moments, the gap's dE/d ln V was on average 1.0 eV from the measured one and its dE/dP 7 meV per GPa, though a soft crystal's error per GPa can be many times that, and those tests say nothing of a magnet's slopes; none of those tests used our PAW files with 4f in the core."}, "notes": ["With 4f held in the core, the band edges are those of the other electrons, and the real crystal may have a 4f level between them.", "The remaining notes are on the crystal's structure and ground state.", "Tb is calculated as trivalent, with its 4f electrons held in the core, so their moment and levels are left out. Its PAW file is pslibrary's, regenerated with an added f projector that was set by agreement with VASP.", "Tb's filled 4f level can really lie above the anions' bands, and narrow the gap greatly.", "r²SCAN can choose the wrong magnetic order, or give one to a crystal that really has none."], "caution": "Some of these results are doubtful; see the notes after them.", "values": {"gap_slope_with_pressure_meV_per_GPa": 10.4, "gap_slope_with_log_volume_eV": -0.98, "least_direct_gap_slope_with_log_volume_eV": -1.12, "log_moment_slope_with_log_volume": 0.01, "hydrostatic_bulk_modulus_GPa": 94.5}, "structure": {"cell": {"a": 4.919, "b": 7.232, "c": 7.943, "alpha": 66.4, "beta": 87.1, "gamma": 77.28}, "sites": [["Tb", "2i", 0.0481, 0.7685, 0.4533], ["Cu", "1a", 0, 0, 0], ["Ge", "2i", 0.4208, 0.3829, 0.7961], ["Ge", "2i", 0.4608, 0.1677, 0.2218], ["O", "2i", 0.2192, 0.4214, 0.608], ["O", "2i", 0.2293, 0.0653, 0.3875], ["O", "2i", 0.2474, 1.0058, 0.7985], ["O", "2i", 0.2522, 0.7736, 0.1905], ["O", "2i", 0.2659, 0.3053, 0.0103], ["O", "2i", 0.4157, 0.6546, 0.7148]], "relaxed_in": "r²SCAN", "starting_structure": "a measured one from the Crystallography Open Database"}, "ground_state": {"method": "r²SCAN", "program": "our DFT code", "energy_above_hull_meV_per_atom": 21, "band_gap_eV": 2.04, "magnetic_order_without_4f_moments": "antiferromagnetic", "kind_of_order_is_decided_in_this_method": false}, "notes_on_the_results": {"notes": ["With 2% less and more volume (steps of 0.02 in ln V), and the shape and atoms relaxed, in the same magnetic order, the pressure changes by +1.84 and −1.94 GPa, which is a bulk modulus of 94.5 GPa. Each 1% of volume changes a by 0.45%, b by 0.34% and c by 0.45%, and the angles too.", "The r²SCAN gap changes by +17 meV when squeezed and by −22 meV when stretched, so dE/d ln V is −0.98 eV and dE/dP is 10.4 meV per GPa.", "The least direct gap changes by +19 meV when squeezed and by −26 meV when stretched, so its dE/d ln V is −1.12 eV and its dE/dP is 11.8 meV per GPa.", "The integral of the spin density's size, which is 0.06 μB per atom, changes by −0.02% when squeezed and by +0.04% when stretched, so d ln m/d ln V is 0.01.", "A slope of under 1 eV in the volume is within the method's error, so even its sign is unsure.", "The remaining notes are on the crystal's structure and ground state.", "The magnetic order is undecided, since the lowest states are too close to rank with confidence.", "The gap depends on the order: in r²SCAN and on the same k-points, another state, with a net moment of 1.0 μB per formula unit, has a gap that is 0.10 eV narrower.", "Without a U, the gap in r²SCAN of a compound with moments on an open d shell can be several times too narrow."]}, "run_times": {"this_property": ["Our DFT code, r²SCAN relaxation in a fixed cell, 11 runs (38 atoms, 80 k-points, spin-polarised): from 94 s (1 step) to 3.3 min (6 steps) on 16 vCPUs (AMD EPYC), summing to 29 min.", "Our DFT code, r²SCAN single point with band energies, 3 runs (38 atoms, 80 k-points, spin-polarised): from 56 s to 77 s (both of those: bands at 52 k-points) on 16 vCPUs (AMD EPYC), summing to 3.4 min.", "Together these used 8.7 vCPU-hours."]}}